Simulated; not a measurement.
{"formula": "Ti3Rh4In", "space_group": "Pmma", "property": "relaxed structure and formation energy", "method": {"name": "r²SCAN", "program": "dft", "known_error": "On alloys and other crystals with few anions or none in our tests, it missed measured formation enthalpies by 0.05 eV per atom and volumes by 1.5% on average. Its competing phases and elements may have used any of our builds. Put on one zero, their energies agreed within 0.13 meV per atom in nine of ten, but about one magnetic run in fifty ended in another state."}, "notes": ["DFT took every step of the relaxation. No distortion of lower symmetry was looked for, except any that an order of spins or orbitals brings, so the crystal may be unstable against one.", "The hull is built from a list of measured and predicted phases of these elements, in the same method. Most of those were relaxed by a learned potential and then loosely by DFT, which in a few left the potential's cell as it was.", "In our tests the cohesive energies of 22 transition metals missed by 0.4 eV per atom on average, and a compound carries its elements' errors in proportion.", "The states at the Fermi level are averaged over about 0.1 eV.", "A label such as Ti1 counts that element's sites, in the structure's order.", "The formation energy is relative to ω-Ti (lower in r²SCAN than its usual form), fcc Rh and tetragonal In."], "caution": "Some of these results are doubtful; see the notes after them.", "values": {"formation_energy_eV_per_atom": -0.761, "energy_above_hull_meV_per_atom": 34, "cohesive_energy_eV_per_atom": 5.54, "band_gap_eV": 0.0, "states_at_fermi_level_per_eV_per_atom": 0.82, "unenhanced_sommerfeld_coefficient_mJ_per_K2_per_mol_of_atoms": 1.93, "density_g_per_cm3": 9.16, "volume_Å3_per_atom": 15.19, "magnetic_order": "none", "dimensions_of_bonding": 3, "is_polar": false, "nearest_neighbours_Å": {"Ti–Rh": 2.61, "Rh–In": 2.74}, "neighbours": {"Ti1": "8 Rh at 2.67 Å, 2 In at 3.01 Å and 4 Ti (2 at 3.08 and 2 at 3.28 Å)", "Ti2": "8 Rh (2 at 2.61, 4 at 2.66 and 2 at 2.74 Å) and 6 Ti (2 at 3.01, 2 at 3.08 and 2 at 3.28 Å)", "Ti3": "8 Rh (2 at 2.70, 4 at 2.75 and 2 at 2.79 Å), 2 Ti at 3.01 Å and 4 In (2 at 3.06 and 2 at 3.29 Å)", "Rh1": "6 Ti (2 at 2.66, 2 at 2.67 and 2 at 2.75 Å), 2 In at 2.75 Å and 4 Rh (1 at 2.85, 2 at 3.02 and 1 at 3.17 Å)", "Rh2": "6 Ti at 2.61 to 2.79 Å, 2 In at 2.74 Å and 4 Rh (1 at 2.88, 2 at 3.02 and 1 at 3.14 Å)", "In": "8 Rh (4 at 2.74 and 4 at 2.75 Å) and 6 Ti (2 at 3.01, 2 at 3.06 and 2 at 3.29 Å)"}, "lowest_mixture_of_other_formulas": [{"formula": "Ti9Rh11", "space_group": "I4/m", "share_of_atoms": 0.556, "formation_energy_eV_per_atom": -0.842, "structure_is_from": "our own calculations"}, {"formula": "Ti2Rh3In2", "space_group": "R-3m", "share_of_atoms": 0.389, "formation_energy_eV_per_atom": -0.731, "structure_is_from": "Alexandria"}, {"formula": "Rh2TiIn", "space_group": "I4/mmm", "share_of_atoms": 0.056, "formation_energy_eV_per_atom": -0.773, "structure_is_from": "OQMD"}], "energy_above_that_mixture_meV_per_atom": 34, "lower_form_from_a_second_start": {"space_group": "P4/mmm", "cell": {"a": 4.169, "c": 6.966}, "sites": [["Ti", "1a", 0, 0, 0], ["Ti", "1b", 0, 0, 0.5], ["Ti", "1c", 0.5, 0.5, 0], ["Rh", "4i", 0, 0.5, 0.2396], ["In", "1d", 0.5, 0.5, 0.5]]}}, "structure": {"cell": {"a": 8.956, "b": 6.021, "c": 4.507}, "sites": [["Ti", "2a", 0, 0, 0], ["Ti", "2e", 0.25, 0, 0.4678], ["Ti", "2f", 0.25, 0.5, 0.4641], ["Rh", "4h", 0, 0.2369, 0.5], ["Rh", "4k", 0.25, 0.2394, 0.9512], ["In", "2b", 0, 0.5, 0]], "relaxed_in": "r²SCAN", "before_relaxation": {"source": "a calculated one from the Alexandria database", "space_group": "Pmma", "cell": {"a": 8.96, "b": 6.167, "c": 4.489}, "sites": [["Ti", "2a", 0, 0, 0], ["Ti", "2e", 0.25, 0, 0.4809], ["Ti", "2f", 0.25, 0.5, 0.4803], ["Rh", "4h", 0, 0.2354, 0.5], ["Rh", "4k", 0.25, 0.2365, 0.9721], ["In", "2b", 0, 0.5, 0]]}}, "notes_on_the_results": {"notes": ["Started from a learned potential's guess instead, DFT relaxes the crystal into another form, with space group P4/mmm and 15.14 Å³ per atom, which is 7 meV per atom lower.", "Neighbours in that form: Ti1 has 8 Rh at 2.67 Å and 6 Ti (4 at 2.95 and 2 at 3.48 Å). Ti2 has 8 Rh at 2.76 Å, 4 In at 2.95 Å and 2 Ti at 3.48 Å. Ti3 has 8 Rh at 2.67 Å and 4 Ti at 2.95 Å [cuboctahedron]. Rh has 6 Ti (4 at 2.67 and 2 at 2.76 Å), 2 In at 2.76 Å and 4 Rh at 2.95 Å. In has 8 Rh at 2.76 Å and 4 Ti at 2.95 Å [cuboctahedron].", "The other values and the later notes are of the crystal, and not of that form.", "Another structure of this formula, one built by analogy with a form of Rh₄Zn₃In, in space group R-3m, lies 31 meV per atom below the crystal. That structure has a formation energy of −0.792 eV per atom and 15.4 Å³ per atom, and is listed with 8 atoms in its primitive cell. On its own mesh of k-points, that structure's gap is zero in r²SCAN.", "No lower state came from starting with parallel or opposed spins."]}, "run_times": {"relaxation_and_ground_state": ["The learned potential PET-MAD, first guess at the structure, which DFT may not use (16 atoms): 18 s on 4 vCPUs (AMD EPYC).", "r²SCAN single point, 5 runs (16 atoms): from 26 s (144 k-points, light settings) to 73 s (54 k-points, spin-polarised) on 4 vCPUs (Intel Xeon), summing to 3.6 min.", "r²SCAN single point, 27 runs: from 11 s (16 atoms, 140 k-points, spin-polarised, light settings) to 56 s (32 atoms, 72 k-points, spin-polarised, light settings) on 16 vCPUs (Intel Xeon), summing to 11 min.", "r²SCAN relaxation, 4 runs (16 atoms): from 16 s (72 k-points, 6 steps) to 31 s (144 k-points, 9 steps) on 16 vCPUs (Intel Xeon), summing to 97 s.", "r²SCAN single point with band energies (16 atoms, 180 k-points, bands at 180 k-points): 24 s on 16 vCPUs (Intel Xeon).", "Together these used 3.6 vCPU-hours."]}}